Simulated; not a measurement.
{"formula": "Zr3NiPtAuAl3", "space_group": "P-6", "property": "electric field gradients and quadrupole couplings", "method": {"name": "r²SCAN", "program": "our DFT code", "known_error": "These runs use's own PAW data, which differ from the ground state's."}, "notes": ["The gradients are for atoms at rest. Vzz is the tensor's principal value of largest size. A coupling is the size of eQVzz/h, for the isotope's tabulated quadrupole moment Q (Stone, IAEA, INDC(NDS)-0833, 2021).", "Spin–orbit coupling is left out, which can move the gradients at and beside Pt and Au. In our tests it moved some heavy elements' by next to nothing, and Bi's in Bi₂Se₃ by over half.", "We haven't compared a gradient at Pt with measurement, so the known error doesn't cover it."], "caution": "Some of these results are doubtful; see the notes after them.", "values": {"sites": {"Zr": {"Vzz_1e21_V_per_m2": 6.42, "asymmetry": 0.89, "isotope": "91Zr", "quadrupole_coupling_size_MHz": 27.3, "highest_NQR_line_MHz": 7.36}, "Ni": {"Vzz_1e21_V_per_m2": -2.49, "asymmetry": 0.0, "isotope": "61Ni", "quadrupole_coupling_size_MHz": 9.74, "highest_NQR_line_MHz": 4.87}, "Pt": {"Vzz_1e21_V_per_m2": 2.9, "asymmetry": 0.0}, "Au": {"Vzz_1e21_V_per_m2": -7.71, "asymmetry": 0.0, "Vzz_axis": "along c", "isotope": "197Au", "quadrupole_coupling_size_MHz": 102, "highest_NQR_line_MHz": 51.0}, "Al": {"Vzz_1e21_V_per_m2": 1.0, "asymmetry": 0.2, "isotope": "27Al", "quadrupole_coupling_size_MHz": 3.56, "highest_NQR_line_MHz": 1.06}}}, "structure": {"cell": {"a": 6.766, "c": 3.948}, "sites": [["Zr", "3j", 0.0081, 0.4065, 0], ["Ni", "1a", 0, 0, 0], ["Pt", "1d", "1/3", "2/3", 0.5], ["Au", "1f", "2/3", "1/3", 0.5], ["Al", "3k", 0.2361, 0.2383, 0.5]], "relaxed_in": "r²SCAN", "starting_structure": "a calculated one from the Open Quantum Materials Database"}, "ground_state": {"method": "r²SCAN", "program": "our DFT code", "energy_above_hull_meV_per_atom": 6, "magnetic_order": "none"}, "notes_on_the_results": {"notes": ["By Löwdin's projections in our DFT code, Au's d orbitals hold 9.47 electrons, and dxy + dx²−y² − (dxz + dyz)/2 − dz² is 0.00, with z along the axis of Vzz. These counts move charge from anions to cations, so they compare only between sites with like neighbours, and to about 0.03 electron. A positive imbalance makes Vzz more positive, but uneven p orbitals, which aren't counted, often outweigh it.", "The gradient at Pt is what is left of large parts that cancel.", "The gradient at Au is less sure than the known error says. Those of linear gold(I) were 11 to 38% too small, and those of square-planar gold(III) up to 1.9 mm/s off, most of all where the measured one is near zero.", "The gradient at Ni is less sure than the known error says. In our repeats of gradients over 0.3 × 10²¹ V/m² that passed our other checks, our DFT code's and VASP's sizes differed by over a quarter at 17 of 48 sites of Ni, against 4% of the sites of most other elements.", "At Zr, Ni, Pt and Al, a coarser mesh of k-points may change the gradient by up to a quarter, or by 0.04 × 10²¹ V/m² where it is small.", "Where the asymmetry is near 1, Vzz's sign and axis say little."]}, "run_times": {"this_property": ["Our DFT code, r²SCAN single point with electric field gradients (9 atoms, 3,024 k-points): 3.0 min on 4 vCPUs (Intel Xeon).", "Our DFT code, r²SCAN single point with electric field gradients on a coarser k-mesh as a check (9 atoms, 1,600 k-points): 68 s on 4 vCPUs (Intel Xeon).", "Our DFT code, r²SCAN single point (9 atoms, 832 k-points): 35 s on 4 vCPUs (AMD EPYC).", "Together these used 19 vCPU-minutes."]}}